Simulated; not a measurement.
{"formula": "C14H17NO3", "space_group": "Cc", "property": "spin–orbit splittings at the band edges", "method": {"name": "r²SCAN with spin–orbit coupling", "program": "dft", "known_error": "In our tests on 11 semiconductors with no atom heavier than tellurium, r²SCAN's split-off energies were typically 5% under the measured ones (in Carrier and Wei, arXiv:cond-mat/0403409), while its gaps are usually too narrow, and its spin splittings have had only one test against measurement (Sakano et al., arXiv:1205.3005)."}, "notes": ["The bands, and so the gap, were made self-consistent with spin–orbit coupling, with no atom moved.", "Coordinates of k are in the reciprocal axes of the conventional cell.", "The remaining notes are on the crystal's structure and ground state.", "In a crystal of molecules, the gap in r²SCAN+rVV10 was typically 35 to 45% narrower than by G₀W₀ in our tests."], "values": {"r²SCAN_gap_without_the_coupling_eV": 3.1, "r²SCAN_gap_with_the_coupling_eV": 3.1, "valence_top_at": "near k = (0.46, 0.54, −0.17)", "conduction_bottom_at": "zone-boundary point k = (0, 1, 0)", "valence_spin_splitting_meV": 0, "valence_spin_splitting_coefficient_α_eV_Å": "under 0.05", "conduction_spin_splitting_meV": 0, "conduction_spin_splitting_coefficient_α_eV_Å": "under 0.05"}, "structure": {"cell": {"a": 7.314, "b": 16.406, "c": 10.324, "beta": 96.04}, "sites": [["C", "4a", 0, 0.0167, 0], ["C", "4a", 0.0135, 0.3331, 0.4335], ["C", "4a", 0.0288, 0.207, 0.3127], ["C", "4a", 0.1791, 0.3118, 0.505], ["C", "4a", 0.1946, 0.1864, 0.3852], ["C", "4a", 0.2018, 0.4719, 0.8109], ["C", "4a", 0.2324, 0.4309, 0.9427], ["C", "4a", 0.2438, 0.117, 0.0379], ["C", "4a", 0.2702, 0.2397, 0.4822], ["C", "4a", 0.3676, 0.3182, 0.1634], ["C", "4a", 0.397, 0.4481, 0.0281], ["C", "4a", 0.4084, 0.0924, 0.9662], ["C", "4a", 0.44, 0.2207, 0.8365], ["C", "4a", 0.4568, 0.3984, 0.1415], ["H", "4a", 0.0814, 0.4448, 0.7563], ["H", "4a", 0.1523, 0.1564, 0.9751], ["H", "4a", 0.1769, 0.0163, 0.1595], ["H", "4a", 0.1772, 0.4627, 0.3202], ["H", "4a", 0.2373, 0.3526, 0.5815], ["H", "4a", 0.2367, 0.3277, 0.2034], ["H", "4a", 0.29, 0.1502, 0.1268], ["H", "4a", 0.3212, 0.4649, 0.7569], ["H", "4a", 0.3119, 0.205, 0.7789], ["H", "4a", 0.3361, 0.2851, 0.0724], ["H", "4a", 0.3557, 0.059, 0.8785], ["H", "4a", 0.3989, 0.2241, 0.5387], ["H", "4a", 0.4041, 0.1145, 0.4036], ["H", "4a", 0.4588, 0.2831, 0.2326], ["H", "4a", 0.4644, 0.4498, 0.4103], ["H", "4a", 0.4729, 0.3344, 0.7366], ["H", "4a", 0.4969, 0.051, 0.0278], ["O", "4a", 0.0873, 0.0793, 0.7208], ["O", "4a", 0.1123, 0.3837, 0.9752], ["O", "4a", 0.2768, 0.1157, 0.3578], ["N", "4a", 0.1395, 0.0472, 0.0748]], "relaxed_in": "r²SCAN+rVV10", "starting_structure": "a measured one from the Crystallography Open Database"}, "ground_state": {"method": "r²SCAN+rVV10", "program": "dft", "energy_above_hull_meV_per_atom": 156, "magnetic_order": "none"}, "notes_on_the_results": {"notes": ["Without the coupling, neither edge is a threefold level that lies clear of the other bands, so no split-off energy is given.", "Spins at the valence edge: the band's two branches lie within 1 meV of each other. Near the zone-boundary point k = (0.5, 0.5, 0) they have no splitting that is linear in k, or one with a coefficient under 0.05 eV Å.", "Spins at the conduction edge: the band's two branches lie within 1 meV of each other. Near the zone-boundary point k = (0, 1, 0) they have no splitting that is linear in k, or one with a coefficient under 0.05 eV Å.", "The remaining notes are on the crystal's structure and ground state.", "Its volume ends 7% smaller and its cell's c ends 6% shorter than in the measured structure from which it began. The calculation leaves out thermal and zero-point expansion."]}, "run_times": {"this_property": ["r²SCAN single point, 2 runs (70 atoms): 17 s (24 k-points) and 34 s (72 k-points) on 16 vCPUs (Intel Xeon).", "r²SCAN single point with band energies, 2 runs (70 atoms, 24 k-points): 42 s (bands at 47 k-points) and 61 s (bands at 46 k-points) on 16 vCPUs (Intel Xeon).", "r²SCAN+SOC single point with band energies (70 atoms, 24 k-points, with a search for the band edges over many further k-points): 4.8 min on 16 vCPUs (Intel Xeon).", "Together these used 2.0 vCPU-hours."]}}